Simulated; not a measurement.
{"formula": "AuTeI", "space_group": "P2_1/c", "property": "an insulator's band gap by Slater's half-occupation idea, a semilocal stand-in for GW", "method": {"name": "the DFT-1/2 method, starting from the crystal as relaxed in r²SCAN+rVV10", "program": "VASP 6.6.1; Quantum ESPRESSO 7.5 for the free atoms' tabulated potentials", "run_in": "PBEsol-1/2", "in_general": "Ferreira, Marques and Teles's method (2008) adds to PBEsol the change in an atom's potential on losing half an electron, cut off to give the widest gap. It is self-consistent, without spin–orbit coupling. Against Tran and Blaha's measured gaps (2017), ours average 0.3 eV too wide for 32 semiconductors (at worst 1.0), and too narrow for five wide-gap oxides (0.5), seven wide-gap halides (1.0), and copper(I) oxide and halides (0.9). Quantum ESPRESSO's atomic code gives that change in the potential, and VASP the levels. Our own scripts trim the change, add it to the PAW data, choose the shells and radii, and find the band edges.", "caveats": ["Its base functional and its rule for d shells were kept here partly because the alternatives overshot measured gaps further, and this crystal may have been among those compared."]}, "caution": "Some of these results are doubtful; see the notes after them.", "structure": {"cell": {"a": 7.282, "b": 7.672, "c": 7.309, "beta": 105.5}, "sites": [["Au", "4e", 0.0312, 0.1372, 0.2663], ["Te", "4e", 0.1764, 0.634, 0.9862], ["I", "4e", 0.3214, 0.0899, 0.1063]], "relaxed_in": "r²SCAN+rVV10", "starting_structure": "a measured one from the Crystallography Open Database"}, "values": {"band_gap_in_PBEsol-1/2_in_eV": 1.23, "excess_of_the_least_direct_gap_over_the_band_gap_in_PBEsol-1/2_in_eV": 0}, "notes_on_the_results": {"notes": ["Band gap in PBEsol-1/2, by VASP, on the structure that r²SCAN+rVV10 gave: 1.23 eV, direct, at a point near k = (0.06, 0.4, 0.06). Here k is in the reciprocal axes of the conventional cell.", "In plain PBEsol, the valence top's projection on the atoms' orbitals is 56% I p and 28% Te p. Half an electron was taken from each of I 5p and Te 5p.", "The radii were scanned on a coarser k-mesh, where plain PBEsol gives a gap of 0.87 eV. With I 5p's potential cut off at 1.91, 2.23 and 2.61 Å, the gap is 1.20, 1.23 and 1.14 eV, against 0.63 without it, so 2.15 Å was taken, at the peak of a curve through those. With Te 5p's potential cut off at 1.65, 1.93 and 2.26 Å, the gap is 1.21, 1.24 and 1.15 eV, against 1.11 without it, so 1.86 Å was taken, at the peak of a curve through those.", "With the correction, the projection is 46% Te p, 28% I p and 20% Au d at the valence top, and 40% Te p, 38% Au d and 15% I p at the conduction bottom. Both edges have much Te p in them. The correction lowers all of a shell's orbitals alike, so the method is unreliable for such a gap.", "Band gap in r²SCAN+rVV10 itself, by our DFT code in the ground state: 1.05 eV, indirect, from a point near k = (0.17, 0, 0.17) to a point near k = (0, 0.4, 0)."], "on_the_method": {"caveats": ["With the correction, the projection is 46% Te p, 28% I p and 20% Au d at the valence top, and 40% Te p, 38% Au d and 15% I p at the conduction bottom. Both edges have much Te p in them. The correction lowers all of a shell's orbitals alike, so the method is unreliable for such a gap."]}}, "run_times": {"this_calculation": ["VASP, PBEsol-1/2 ground state and band-edge search, with the coarser runs that choose the correction (12 atoms, 30 k-points): 19 min on 16 vCPUs (Intel Xeon)."]}}